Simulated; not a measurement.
{"formula": "Ru2As3P", "space_group": "Pm", "property": "spontaneous polarisation and its reversal", "method": {"name": "r²SCAN, with a search for a non-polar structure from which the Berry phase could be followed, at 0 K", "program": "The DFT code, with our own scripts for that search", "known_error": "In our tests on eight crystals a second program repeated the reference's energy within about 4 meV per atom, but those references all had sound paths to their crystals, and lay less than 200 meV per atom above them."}, "notes": ["The reference was relaxed with its symmetry held, and is given with its own axes, origin and order of sites.", "References were sought only in the crystal's primitive cell. An antipolar order that needs a larger cell wasn't tried, and could lie far lower, even below the crystal."], "caution": "Some of these results are doubtful; see the notes after them.", "structure": {"cell": {"a": 5.358, "b": 2.974, "c": 6.131, "beta": 90.84}, "sites": [["Ru", "1a", 0, 0, 0], ["Ru", "1b", 0.482, 0.5, 0.4851], ["As", "1a", 0.1577, 0, 0.6285], ["As", "1a", 0.8163, 0, 0.3608], ["As", "1b", 0.6494, 0.5, 0.8681], ["P", "1b", 0.3142, 0.5, 0.1279]], "relaxed_in": "r²SCAN", "starting_structure": "a calculated one from the Open Quantum Materials Database"}, "values": {"spontaneous_polarisation_μC_per_cm2": null, "switching_barrier_upper_bound_meV_per_atom": null, "polar_well_depth_upper_bound_meV_per_atom": null, "ideal_switching_field_upper_bound_MV_per_cm": null, "reference_energy_above_the_crystal_meV_per_atom": 531, "reference_structure": {"space_group": "C2/m", "cell": {"a": 11.786, "b": 2.911, "c": 6.104, "beta": 94.54}, "sites": [["Ru", "4i", 0.1249, 0, 0.6811], ["As", "2a", 0, 0, 0], ["As", "4i", 0.2, 0, 0.2895], ["P", "2d", 0, 0.5, 0.5]]}}, "ground_state": {"method": "r²SCAN", "program": "dft", "energy_above_hull_meV_per_atom": 12, "magnetic_order": "none"}, "notes_on_the_results": {"notes": ["No polarisation or barrier is given. The reference is a non-polar structure halfway to the reversed crystal, but it has no gap, or one under 0.15 eV, in r²SCAN (whose gaps are usually too narrow). Each atom is taken straight to a nearby place of its kind in the reversed copy, so routes on which a group turns far, and most on which layers slide, aren't tried.", "The reference lies so high that it says little of how firmly the crystal is polar, and no depth is given for the polar well.", "The search went on to far references, which take a large shear, or a shift of over 1.2 Å for some atom or 0.56 Å as a root mean square, but any that DFT was given couldn't be relaxed, or changed too far as it relaxed.", "The remaining notes are on the crystal's structure and ground state.", "In r²SCAN, a gap as narrow as this crystal's is often half the real one, or less."]}, "run_times": {"this_property": ["r²SCAN relaxation, 6 runs (6 atoms): from 11 s (180 k-points, 14 steps) to 55 s (784 k-points, 7 steps) on 16 vCPUs, summing to 2.7 min."]}}